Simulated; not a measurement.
{"formula": "Cd2TeSe", "space_group": "I-42d", "property": "Seebeck coefficient against doping and temperature", "of": {"carriers": "holes"}, "method": {"name": "Boltzmann equation at a constant relaxation time, on r²SCAN's bands with spin–orbit coupling and without rVV10", "program": "The DFT code and BoltzTraP2 26.3.1", "known_error": "In our tests on 18 doped crystals with gaps under 1 eV in r²SCAN, it missed 76 measured coefficients by 24 μV/K in the median, and nine in ten by under 100."}, "notes": ["BoltzTraP2 interpolated the bands from 126 k-points that symmetry leaves distinct, and misses further points near the edges by about 1 meV.", "Each mass is that of one parabolic band with as many holes and the same conductivity or Seebeck coefficient.", "The values without an axis are for grains of all orientations side by side.", "While one sign of carrier conducts, the coefficient depends on how the relaxation time changes with energy, and not on its length. The second set of values has scattering in proportion to the density of states, which in doped crystals missed measurements by more, nearly always falling short, and sometimes had the wrong sign.", "The highest power factor is sought among the dopings of 10¹⁷ to 10²¹ per cm³ that give the coefficient the carriers' own sign, and leave the Fermi level within 0.5 eV of the gap.", "Doping only moves the Fermi level in the static crystal's bands, which is crude at 10²¹ per cm³. Phonon drag and polarons are left out, and whether the crystal can be so doped or so heated isn't calculated.", "The remaining notes are on the crystal's structure and ground state.", "Without spin–orbit coupling, a narrow gap in r²SCAN+rVV10 of a compound of Sb, Te, Hg or Tl can be too wide as well as too narrow.", "With spin–orbit coupling a gap in r²SCAN+rVV10 is usually too narrow, so it needn't be nearer the real one than the gap without."], "caution": "Some of these results are doubtful; see the notes after them.", "structure": {"cell": {"a": 6.308, "c": 12.609}, "sites": [["Cd", "8d", 0.2721, 0.25, 0.125], ["Te", "4a", 0, 0, 0], ["Se", "4b", 0, 0, 0.5]], "relaxed_in": "r²SCAN+rVV10", "starting_structure": "a calculated one from the Alexandria database"}, "values": {"net_doping_per_cm3": [1e+18, 1e+19, 1e+20, 1e+21], "seebeck_coefficient_microvolt_per_K": {"300 K": [479, 289, 128, 39], "600 K": [591, 394, 209, 78], "900 K": [605, 456, 265, 110]}, "seebeck_coefficient_with_scattering_by_density_of_states_microvolt_per_K": {"300 K": [366, 190, 78, 11], "600 K": [502, 310, 141, 29], "900 K": [-124, 360, 190, 49]}, "seebeck_coefficient_by_axis_microvolt_per_K": {"a": {"300 K": [491, 298, 128, 39], "600 K": [593, 396, 209, 76], "900 K": [604, 455, 264, 106]}, "c": {"300 K": [461, 275, 127, 39], "600 K": [587, 391, 209, 82], "900 K": [608, 458, 269, 119]}}, "conductivity_over_relaxation_time_1e18_per_ohm_m_s": {"300 K": [0.042, 0.41, 3.8, 30], "600 K": [0.037, 0.37, 3.5, 29], "900 K": [0.035, 0.34, 3.3, 28]}, "conductivity_over_relaxation_time_by_axis_1e18_per_ohm_m_s": {"a": {"300 K": [0.039, 0.39, 3.8, 30], "600 K": [0.036, 0.36, 3.5, 29], "900 K": [0.035, 0.33, 3.2, 27]}, "c": {"300 K": [0.047, 0.44, 3.8, 31], "600 K": [0.038, 0.38, 3.6, 30], "900 K": [0.036, 0.35, 3.4, 30]}}, "undoped_seebeck_coefficient_microvolt_per_K": {"600 K": -574, "900 K": -381}, "undoped_seebeck_coefficient_with_scattering_by_density_of_states_microvolt_per_K": {"600 K": -752, "900 K": -495}, "undoped_seebeck_coefficient_by_axis_microvolt_per_K": {"a": {"600 K": -576, "900 K": -383}, "c": {"600 K": -568, "900 K": -376}}, "undoped_conductivity_over_relaxation_time_1e18_per_ohm_m_s": {"600 K": 0.00054, "900 K": 0.019}, "undoped_conductivity_over_relaxation_time_by_axis_1e18_per_ohm_m_s": {"a": {"600 K": 0.00054, "900 K": 0.019}, "c": {"600 K": 0.00055, "900 K": 0.019}}, "undoped_carriers_of_each_sign_per_cm3": {"600 K": 1900000000000000.0, "900 K": 7.2e+16}, "fermi_level_below_the_valence_band_top_eV": {"300 K": [-0.07, 0.0, 0.08, 0.31], "600 K": [-0.21, -0.09, 0.05, 0.29], "900 K": [-0.38, -0.2, -0.01, 0.27]}, "conductivity_mass_in_electron_masses": {"300 K": [0.68, 0.7, 0.75, 0.94], "600 K": [0.76, 0.77, 0.8, 0.96], "900 K": [0.83, 0.84, 0.86, 1.0]}, "seebeck_mass_in_electron_masses": {"300 K": [0.9, 0.94, 1.1, 1.3], "600 K": [1.1, 1.1, 1.1, 1.4], "900 K": [1.2, 1.2, 1.2, 1.4]}, "highest_power_factor_over_relaxation_time_1e10_W_per_m_K2_s": {"300 K": 6.2, "600 K": 18, "900 K": 35}, "doping_at_that_power_factor_per_cm3": {"300 K": 1e+20, "600 K": 4e+20, "900 K": 7e+20}, "seebeck_coefficient_at_that_power_factor_microvolt_per_K": {"300 K": 124, "600 K": 117, "900 K": 127}, "gap_of_these_bands_eV": 0.9}, "ground_state": {"method": "r²SCAN+rVV10", "program": "dft", "energy_above_hull_meV_per_atom": 7, "magnetic_order": "none"}, "notes_on_the_results": {"notes": ["The undoped crystal's own electrons and holes change the coefficient by 10 μV/K or more up to 10¹⁸ per cm³ at 900 K, and the second set's often at heavier doping and lower temperature too. Those values hang on the gap, and on giving electrons and holes the same relaxation time. r²SCAN usually makes a gap too narrow. HSE06 gives these bands a gap of 1.27 eV.", "The bands have a gap of 0.90 eV, against a gap of 1.08 eV without spin–orbit coupling.", "Within 0.3 eV of their top, the valence bands have maxima at Γ (one valley) and at Γ (one valley, 0.04 eV lower).", "The undoped values hang on the gap, and the coefficient above all on the assumption that electrons and holes have the same relaxation time. At 600 and 900 K they hold only for a perfect crystal, since a real one's defects can outnumber so few carriers. At 300 K the gap is too wide for the sums to give them."]}, "run_times": {"this_property": ["r²SCAN single point, 2 runs (8 atoms): 8 s (36 k-points) and 12 s (147 k-points) on 4 vCPUs (AMD EPYC).", "r²SCAN single point with band energies, 2 runs (8 atoms, 36 k-points): 9 s (bands at 3 k-points) and 13 s (bands at 39 k-points) on 4 vCPUs (AMD EPYC).", "r²SCAN+SOC single point with band energies, 4 runs (8 atoms, 36 k-points): from 16 s (bands at 17 k-points) to 38 s (bands at 70 k-points) on 16 vCPUs, summing to 1.7 min.", "BoltzTraP2, band interpolation and Boltzmann transport (8 atoms, 10 bands, 126 irreducible k-points): 7 s on 4 vCPUs (Intel Xeon).", "BoltzTraP2, band interpolation and search for valleys (8 atoms, 10 bands, 126 irreducible k-points): 8 s on 4 vCPUs (Intel Xeon).", "Together these used 30 vCPU-minutes."]}}